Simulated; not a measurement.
{"formula": "RhIr5Al6", "space_group": "Cmmm", "property": "optical response and colour of a metal", "method": {"name": "r²SCAN", "program": "dft", "known_error": "In our tests on 21 metals, its reflectance near 633 nm missed the measured one by 4 percentage points in the median, but by 19 to 28 in copper, TiN and AuAl₂, and in an earlier test by 38 in VN."}, "notes": ["The spectrum is that of independent particles, without local fields or spin–orbit coupling. The free electrons' damping isn't calculated, but taken as 0.1 eV. The transitions between bands are smeared by 0.1 eV, and their lifetimes, which would smooth peaks and dips, are left out.", "A reflectance is a flat surface's at normal incidence, and the colour is that of its mirror reflection in daylight. They and ε are means over polarisations. The film is free-standing and has that mean ε, and the sunlight is AM1.5G. The sphere is far smaller than the wavelength, and a value for a range is a mean over photon energy.", "The lowest plasmon is taken as the first energy at which ε₁ rises through zero with an ε₂ under 2, or under 5 if that zero is sharp. The strongest peak of energy loss can lie far higher. Over 8 eV ε₁ often grazes zero, so the plasmon can be many eV wide, and another zero could have counted. Its energy hasn't been tested against measurement."], "values": {"unscreened_plasma_energy_of_free_electrons_eV": 4.23, "least_unscreened_plasma_energy_over_polarisations_eV": 4.14, "polarisation_of_plasmon_and_onset": "none, as they are those of the mean ε", "lowest_plasmon_eV": 21.38, "interband_onset_eV": null, "reflectance_percent": {"450 nm": 39, "550 nm": 43, "633 nm": 47, "650 nm": 48}, "permittivity_at_633_nm": {"ε1": 1.3, "ε2": 15}, "interband_ε2": {"0.5 eV": 22, "0.75 eV": 28, "1 eV": 28, "1.25 eV": 24, "1.5 eV": 20, "2 eV": 14, "3 eV": 12, "5 eV": 7.5}, "colour_CIELAB": {"L*": 72, "a*": 1, "b*": 5, "C*": 5}, "sunlight_absorbed_by_an_opaque_piece_percent": 49, "daylight_through_a_10_nm_film_percent": 33, "width_of_hyperbolic_range_eV": 0.0, "absorption_of_a_small_sphere_in_water_um2_per_um3": {"400 to 700 nm": 16, "700 to 1350 nm": 6.5}, "mean_interband_ε2_from_800_to_2500_nm": 25}, "structure": {"cell": {"a": 4.23, "b": 12.687, "c": 5.983}, "sites": [["Rh", "2a", 0, 0, 0], ["Ir", "2d", 0, 0, 0.5], ["Ir", "4i", 0, 0.3334, 0], ["Ir", "4j", 0, 0.3332, 0.5], ["Al", "4l", 0, 0.5, 0.2483], ["Al", "8n", 0, 0.166, 0.249]], "relaxed_in": "r²SCAN", "starting_structure": "a calculated one from the Alexandria database"}, "ground_state": {"method": "r²SCAN", "program": "dft", "energy_above_hull_meV_per_atom": 0, "magnetic_order": "none"}, "notes_on_the_results": {"notes": ["The free electrons' plasma energy is 4.23 eV (4.3 along a, 4.2 along b and 4.1 along c). The mean ε₁ first rises through zero at 1.50 eV, but with an ε₂ of 20 that is too damped to count as a plasmon. The lowest zero that is sharp, or has little loss, is the plasmon at 21.38 eV.", "Up to 8 eV, the mean ε₂ of the transitions between bands has local peaks of 29 at 0.9 eV and 9.8 at 7.4 eV. It is already over 1 at 0.3 eV, the lowest energy that is looked at, so no onset is given. A clear window, in which it stays under 1 just above the plasmon, is looked for only where the plasmon lies under 5 eV.", "The absorption of a small sphere of it in water has no strong, clear peak between 0.5 and 5 eV, but rises to 55 μm² per μm³ by 5 eV. The sphere's plasmon needs ε₁ near −3.5 and a small ε₂.", "From 1.42 eV to 1.63 eV, ε₁ is negative for one polarisation and positive for another, and that is the widest of several such stretches. But to count as hyperbolic it has to be larger in size than ε₂ in both, and no such range is 0.05 eV wide. Within that stretch it comes nearest at 1.53 eV, where ε is 0.25 + 20i along a, 0.40 + 20i along b and −0.38 + 19i along c."]}, "run_times": {"this_property": ["r²SCAN single point with independent-particle optics (12 atoms, 420 k-points, 210-point k-mesh for the optics, 143 bands, k·p interpolation between the k-points): 3.1 min on 4 vCPUs (AMD EPYC)."]}}